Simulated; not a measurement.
{"formula": "LiCSO3F3", "space_group": "P2_1/c", "property": "lattice thermal conductivity", "of": {"temperature_K": 600}, "method": {"name": "the phonons' Boltzmann equation with three-phonon, four-phonon and isotope scattering, and wave-like tunnelling between branches, on forces from r²SCAN+rVV10", "program": "The DFT code, phono3py 4.13 and FourPhonon 1.3, with our own scripts for the force constants", "known_error": "In our tests near 300 K, some in PBEsol, crystals that were too anharmonic for this method or had imaginary modes came out at 0.3 to 4 times the measured value."}, "notes": ["An element's sites are numbered in the order in which the structure lists them.", "Wavevectors q are in the reciprocal axes of the conventional cell.", "The remaining notes are on the crystal's structure and ground state.", "The gap in r²SCAN+rVV10 is typically 20 to 30% too narrow, by our tests."], "caution": "Some of these results are doubtful; see the notes after them.", "structure": {"cell": {"a": 9.801, "b": 4.977, "c": 9.484, "beta": 93}, "sites": [["Li", "4e", 0.1035, 0.1116, 0.0927], ["C", "4e", 0.3501, 0.722, 0.4109], ["S", "4e", 0.1843, 0.6038, 0.915], ["O", "4e", 0.091, 0.6815, 0.4542], ["O", "4e", 0.1554, -0.0049, 0.2735], ["O", "4e", 0.2063, 0.0993, 0.5227], ["F", "4e", 0.3403, 0.5159, 0.3221], ["F", "4e", 0.3838, 0.6316, 0.5408], ["F", "4e", 0.4457, 0.6102, 0.8703]], "relaxed_in": "r²SCAN+rVV10", "starting_structure": "a measured one from the Crystallography Open Database"}, "values": {"conductivity_W_per_m_K": null}, "ground_state": {"method": "r²SCAN+rVV10", "program": "dft", "energy_above_hull_meV_per_atom": 135, "magnetic_order": "none"}, "notes_on_the_results": {"notes": ["The conductivity isn't settled, since at 600 K the calculated widths of its phonons are on average 44.7% of their frequencies, counting none as over 100%, and we trust this perturbation theory only up to 8%. Without four-phonon scattering, whose calculated rates are unsure once they are so high, the mean width would be 8.6%. The fitted force constants give no imaginary phonon.", "Much of the heat would pass by tunnelling between modes, which this method overestimates in a crystal of weakly bound layers, chains or molecules. The solution itself came to 2.48 W/(m K), as a mean over directions. That and the figures below may be far off, and count as no values. In our tests, crystals that were too anharmonic mostly came out at 0.4 to 0.9 times their measured conductivities, but CuI at 4 times. The force constants were fitted to the forces in 70 randomly displaced supercells, with Born charges found by perturbation theory with r²SCAN.", "By direction, the solution came to 1.45 W/(m K) along a, 2.74 along b and 3.23 along c. The lowest isn't settled, since much of it is tunnelling between modes, which this method overestimates across weakly bound layers or chains.", "The heat capacity is 2.72 MJ/(m³ K). In displacements as large as classical thermal motion's, the cubic forces are 19% of the harmonic ones. The strongest bonds set that figure, which says little of a loosely held atom. Over all the modes, most of which carry little heat, the phonons' widths are on average 44.7% of their frequencies, and would be 8.6% without four-phonon scattering. Four-phonon collisions make 62% of the scattering of those that carry the heat.", "Half of the heat is carried by phonons below 192 cm⁻¹, and nine tenths below 648, in a spectrum that reaches 1361 and whose widest gap runs from 770 to 1029. Half is carried by free paths of over 0.13 nm, in modes that hold 2.8% of the heat capacity. Half is carried by phonons that are faster than 1.4 km/s, and half by those that live longer than 0.16 ps. These medians follow whichever modes still carry the heat, so more scattering can raise them.", "By frequency, in steps of 200 cm⁻¹ from zero, the shares of the heat are 50, 16, 19, 5, 0, 4 and 5%. By branch, counted from the lowest at each wavevector, the first 6 carry 18, 15, 5, 2, 1 and 1%, and the other 102 together 58%.", "These are the 8 modes with the largest shares of the heat on this mesh of 225 wavevectors, each with its number of equivalent wavevectors, its frequency, speed and lifetime, and their joint share: branch 1 at q = (0, 0, 1/5), ×2, 12 cm⁻¹, 2.0 km/s, 3.1 ps, 6.0%; branch 2 at q = (0, 0, 1/5), ×2, 13 cm⁻¹, 1.8 km/s, 2.7 ps, 4.4%; branch 1 at q = (1/5, 0, 0), ×2, 13 cm⁻¹, 2.8 km/s, 1.1 ps, 4.1%; branch 3 at q = (1/5, 0, 0), ×2, 21 cm⁻¹, 2.8 km/s, 0.65 ps, 2.4%; branch 2 at q = (1/5, 0, 0), ×2, 14 cm⁻¹, 2.0 km/s, 1.2 ps, 2.4%; branch 2 at q = (0, 1/9, 1/5), ×4, 22 cm⁻¹, 1.8 km/s, 0.71 ps, 2.1%; branch 2 at q = (0, 1/9, 0), ×2, 18 cm⁻¹, 2.3 km/s, 0.59 ps, 1.6%; branch 1 at q = (1/5, 1/9, 1/5), ×4, 21 cm⁻¹, 1.7 km/s, 0.71 ps, 1.6%. The modes nearest Γ also stand for the longer waves that the mesh misses, so their shares, and those of the lowest frequencies, depend on the mesh. The four-phonon rates are sampled at random, so the lifetime and share of a mode that is scattered mostly that way can be far off.", "It would be 7% higher without four-phonon scattering, the same with one isotope of each element, and the same by relaxation times, which treat every collision as resisting the flow. Tunnelling between modes gives 99% of it, or 2.4 W/(m K), which is left out of the shares of the heat above. In grains of 100 nm, whose walls scatter every phonon, it is 2.48 W/(m K), or 100% as much. That includes 2.4 W/(m K) of tunnelling, which was calculated again with the walls' scattering added to the modes' widths. Of the heat in those grains, tunnelling aside, half is carried below 213 cm⁻¹ and nine tenths below 650, and the lowest three branches carry 38%. Tunnelling isn't calculated again for the mean values without four-phonon scattering and with one isotope of each element, but is held at 2.4 W/(m K).", "By the fitted force constants, the lowest optical mode at Γ is 34 cm⁻¹, with 51% of its kinetic energy on O (22% on O2 and 17% on O1), 24% on S and 19% on F; and the lowest mode of the waves that double the cell, at q = (0, 0, 1/2), is 26 cm⁻¹, moving the atoms mostly along b, with 36% of its kinetic energy on F (12% on F3 and 12% on F1), 33% on O (13% on O3 and 11% on O1) and 20% on S. Under 40 cm⁻¹ the fit can be off by tens of cm⁻¹, and can hide a weak instability. A mode can be low because its atoms are heavy, so these shares needn't show which atom is held most loosely.", "At 600 K its phonons are strongly damped. Heat then also shifts their frequencies, which is left out, and can change the value by a third or more. The widths and the four-phonon share may be too high, and the conductivity too low, since the crystal has stiff bonds, with phonons up to 1361 cm⁻¹, and where such bonds swing, as in a molecular ion, this method can overstate four-phonon scattering.", "A separate calculation of its harmonic spectrum, by frozen waves, found no imaginary mode at its own wavevectors.", "The remaining notes are on the crystal's structure and ground state.", "Its volume ends 7% smaller than in the measured structure from which it began. The calculation leaves out thermal and zero-point expansion."]}, "run_times": {"this_property": ["Drawing of randomly displaced supercells: 5 s on 4 vCPUs (AMD EPYC).", "r²SCAN+rVV10 single point, 74 runs: from 6 s (180 atoms, 1 k-point) to 74 s (180 atoms, 4 k-points) on 16 vCPUs, summing to 32 min.", "r²SCAN DFPT permittivity and Born charges with their ground state (36 atoms, 24 k-points, further k-points of its own for the field's response): 12 s on 16 vCPUs (AMD EPYC).", "phono3py and FourPhonon, phonon Boltzmann transport with three-phonon scattering and randomly sampled four-phonon processes, after a fit of force constants to given forces (36 atoms, 225 three-phonon q-points): 22 min on 16 vCPUs (AMD EPYC).", "Together these used 15 vCPU-hours."]}}